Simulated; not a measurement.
{"formula": "Ca3PbH2", "space_group": "Cmcm", "property": "effective masses", "method": {"name": "r²SCAN without spin–orbit coupling or phonons, as the bare bands' conductivity masses, averaged over each edge's carriers at 300 K", "program": "The DFT code and BoltzTraP2 26.3.1"}, "notes": ["A carrier's mass is the harmonic mean over directions.", "The distance to the next band is the least at one k-point, among the states within 0.1 eV of the edge.", "Spin–orbit coupling on its heavy atoms can change the masses markedly.", "The remaining notes are on the crystal's structure and ground state.", "The ground state's two gaps alone don't show whether spin–orbit coupling has inverted the bands.", "Without spin–orbit coupling, the gap in r²SCAN of a compound of Pb, Bi or Po can be far wider than the real one, as it is in PbTe and Bi₂Te₃.", "With spin–orbit coupling a gap in r²SCAN is usually too narrow, unless the bands are inverted, so it needn't be nearer the real one than the gap without."], "caution": "Some of these results are doubtful; see the notes after them.", "structure": {"cell": {"a": 8.887, "b": 11.415, "c": 5.265}, "sites": [["Ca", "4c", 0, 0.1084, 0.25], ["Ca", "8g", 0.2033, 0.3893, 0.25], ["Pb", "4c", 0, 0.6929, 0.25], ["H", "8e", 0.1515, 0, 0]], "relaxed_in": "r²SCAN", "starting_structure": "a measured one from the Crystallography Open Database"}, "values": {"electron_mass_mₑ": 0.31, "electron_masses_by_direction_mₑ": {"along c": 0.15, "along b": 0.64, "along a": 0.72}, "electron_density_of_states_mass_mₑ": 0.39, "effective_density_of_conduction_states_at_300_K_per_cm3": 6.2e+18, "conduction_bottom_at": "Γ", "distance_to_the_next_conduction_band_eV": 0.63, "hole_mass_mₑ": 0.47, "hole_masses_by_direction_mₑ": {"along a": 0.19, "along b": 1.8, "along c": 2.1}, "hole_density_of_states_mass_mₑ": 0.83, "effective_density_of_valence_states_at_300_K_per_cm3": 1.9e+19, "valence_top_at": "Γ", "distance_to_the_next_valence_band_eV": 0.14}, "ground_state": {"method": "r²SCAN", "program": "dft", "energy_above_hull_meV_per_atom": 0, "magnetic_order": "none"}, "notes_on_the_results": {"notes": ["Spin–orbit coupling may invert these bands, which would make these masses false."], "on_the_method": {"known_error": "Spin–orbit coupling takes much of this crystal's gap, so these masses can be far off, which our tests don't cover."}}, "run_times": {"this_property": ["r²SCAN single point with band energies (12 atoms, 90 k-points, bands at 42 k-points): 13 s on 4 vCPUs (AMD EPYC).", "r²SCAN single point with band energies, 5 runs (12 atoms, 90 k-points): from 10 s (bands at 320 k-points) to 21 s (bands at 254 k-points) on 16 vCPUs (AMD EPYC), summing to 82 s.", "BoltzTraP2, band interpolation and Boltzmann transport (12 atoms, 4 bands, 693 irreducible k-points): 25 s on 4 vCPUs (AMD EPYC).", "Together these used 24 vCPU-minutes."]}}